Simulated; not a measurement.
{"formula": "Zr5Sb3S", "space_group": "P6_3/mcm", "property": "dilute substitutional solute", "of": {"solute": "Si"}, "method": {"name": "r²SCAN supercell, relaxed in a fixed cell and corrected for its strain", "program": "dft", "known_error": "In pure non-magnetic metals, plain r²SCAN missed 22 measured heats of solution by 0.13 eV on average and up to 0.5, 32 changes of volume by 0.6 Å³ and up to 3.8, with transition metals' the worst, and 18 bindings with a vacancy by 0.07 eV and up to 0.2, and all three heats at saturation were 0.3 to 0.7 eV too high; no compound was checked."}, "notes": ["One atom of Si took the place of one of Sb or S or Zr in a supercell of 54 atoms that repeats every 10.4 Å, and the atoms were relaxed in the fixed cell. Each of four unlike sites was calculated.", "An element's sites are numbered in the order in which the structure lists them.", "The values leave out spin–orbit coupling."], "caution": "Some of these results are doubtful; see the notes after them.", "values": {"replaces": "Sb", "heat_of_solution_from_its_element_eV": -0.99, "chemical_potential_of_the_replaced_atom_for_that_heat_from_its_element_eV": -0.97, "heat_of_solution_at_saturation_eV": 0.48, "change_of_volume_Å3_per_solute_atom": -7.8}, "structure": {"cell": {"a": 8.463, "c": 6.089}, "sites": [["Zr", "4d", "1/3", "2/3", 0], ["Zr", "6g", 0.2507, 0, 0.25], ["Sb", "6g", 0.6022, 0, 0.25], ["S", "2b", 0, 0, 0]], "relaxed_in": "r²SCAN", "starting_structure": "a calculated one from the Materials Project"}, "ground_state": {"method": "r²SCAN", "program": "dft", "energy_above_hull_meV_per_atom": 0, "magnetic_order": "none"}, "notes_on_the_results": {"notes": ["Its heat of solution on Sb is −0.99 eV, counted from Si (space group Fd-3m), so dissolving it gives off heat. That is for the growth of the host that favours the solute most, with a chemical potential, counted from the element at 0 K, of −0.97 eV for Sb, in equilibrium with solid ZrS (structure by analogy) and solid Zr₁₀Sb₇ from our own calculations. The heat would be −0.74 eV on S, 1.82 eV on Zr1 and 2.69 eV on Zr2, in the growth that favours each. So those differences needn't be site preferences. The Si prefers the site of Sb to that of S by 0.26 eV where the host is grown poorest in Sb or S, and the site of Sb to that of S by 0.18 eV where it is poorest in Zr. At saturation the heat on Sb is 0.48 eV, with chemical potentials, counted from the elements at 0 K, of −1.48 eV for Si and −0.97 eV for Sb, in equilibrium with solid ZrS (structure by analogy), solid Zr₁₀Sb₇ from our own calculations and solid Zr₅SiSb₃ from the Materials Project. That heat depends on how stable solid ZrS and solid Zr₁₀Sb₇ really are, for which only a predicted structure was used. The higher the heat at saturation, the less dissolves.", "With the Si on Sb, relaxing moves the nearest atoms: 9 Zr by 0.08 Å inwards on average; 2 Sb by 0.03 Å inwards. The Si ends 0.02 Å off the site, and as nearest neighbours has 9 Zr at 2.83 to 3.25 Å and 2 Sb at 3.46 Å. By the cell's stress and the host's bulk modulus, each atom of Si would shrink the crystal by 7.8 Å³, or 37% of a mean atom's volume. For the fixed cell's strain, 0.01 eV has been taken off its energy there. This state has no moments, and no run started with one on the solute.", "On S the Si would change the volume by +2.7 Å³, and has 6 Zr at 2.64 Å and 2 S at 3.03 Å. On Zr1 it would change the volume by +1.1 Å³, ends 0.62 Å off the site, and has 4 Zr at 2.77 to 3.00 Å and 4 Sb at 2.79 to 3.01 Å. On Zr2 it would change the volume by +5.2 Å³, ends 0.74 Å off the site, and has 2 Sb at 2.52 to 3.03 Å.", "No site between the atoms was calculated. Each cell was relaxed again after the Si had been pushed 0.3 Å off its place, so that no symmetry could hold it. That lowered the cell's energy by 0.06 eV for the lone Si on Zr1, and the results above are for that form. A lower form may still have been missed. Zero-point motion and the entropy of vibrations are left out."]}, "run_times": {"this_property": ["Choice of a supercell: 3 s on 16 vCPUs (AMD EPYC).", "r²SCAN single point, 13 runs: from 18 s (18 atoms, 384 k-points) to 3.8 min (54 atoms, 128 k-points) on 16 vCPUs (AMD EPYC), summing to 19 min.", "r²SCAN relaxation in a fixed cell, 13 runs (54 atoms, 3×3×3 k-mesh): from 26 s (4 steps) to 2.5 min (8 steps) on 16 vCPUs (AMD EPYC), summing to 17 min.", "Together these used 9.5 vCPU-hours.", "Its runs, timed or not, include those on the perfect crystal, but not any shared ones behind its elements' energies and its competing phases."]}}